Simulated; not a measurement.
{"formula": "Cu2MnSnS4", "space_group": "I-42m", "property": "surface energy and band edges", "of": {"face": "(1 1 0)", "terminations": ["0.5 S (out of Cu2S2), with MnSnS2 at 1.92 Å beneath it as cut", "Cu2S1.5 (out of Cu2S2), with MnSnS2 at 1.94 Å beneath it as cut"]}, "method": {"name": "r²SCAN on a slab, with HSE06 for the band edges that are marked so", "program": "dft"}, "notes": ["The cut shares one plane's atoms unevenly between the two sides, and a face that ends in a whole plane can have very different values.", "The cut breaks 7.2 Cu–S (2.30 Å), 3.6 Sn–S (2.44 Å) and 1.2 Mn–S (2.41 Å) bonds per nm², for the two new faces together.", "The slab's two sides differ, so its energy and stress are their means, and any pair of numbers is in the order of the terminations.", "The slab is bare and stoichiometric. A learned potential (PET-OMat) chose its cut and starting positions, from which r²SCAN relaxed it, with its middle held.", "The values leave out spin–orbit coupling.", "The remaining notes are on the crystal's structure and ground state.", "r²SCAN can choose the wrong magnetic order, or give one to a crystal that really has none."], "caution": "Some of these results are doubtful; see the notes after them.", "values": {"mean_surface_energy_J_per_m2": null, "ionisation_energy_eV": null, "electron_affinity_eV": null}, "structure": {"cell": {"a": 5.485, "c": 10.806}, "sites": [["Cu", "4d", 0, 0.5, 0.25], ["Mn", "2a", 0, 0, 0], ["Sn", "2b", 0, 0, 0.5], ["S", "8i", 0.2482, 0.2482, 0.1349]], "relaxed_in": "r²SCAN", "starting_structure": "a calculated one from the Materials Project", "slab": {"atoms": 80, "thickness_A": 19.4, "surface_cell": {"a": 6.65, "b": 12.83, "gamma": 79.2}}}, "ground_state": {"method": "r²SCAN", "program": "dft", "energy_above_hull_meV_per_atom": 8, "magnetic_order": "antiferromagnetic"}, "notes_on_the_results": {"notes": ["The slab, or the cell that it's set against, may not have kept the crystal's state of spins and orbitals, since the slab has under a quarter of that cell's gap. So its figures are unreliable, and none is given as a value.", "The remaining notes are on the crystal's structure and ground state.", "Without a U, the gap in r²SCAN of a compound with moments on an open d shell can be several times too narrow."], "on_the_method": {"known_error": "None applies, since it gives no value."}}, "run_times": {"this_property": ["The learned potential PET-OMat, first guess at the structure, which DFT may not use (16 atoms): 15 s on 4 vCPUs (Intel Xeon).", "The learned potential PET-OMat, screening and relaxations of candidate slabs, 5 runs: from 60 s (at most 96 atoms, 1 face) to 6.4 min (at most 96 atoms, 12 faces) on 16 vCPUs (AMD EPYC), summing to 12 min.", "r²SCAN relaxation in a fixed cell, 10 runs (spin-polarised, cell with vacuum): from 69 s (32 atoms, 15 k-points, 4 steps) to 17 min (64 atoms, 16 k-points, 12 steps) on 16 vCPUs (AMD EPYC), summing to 56 min.", "r²SCAN relaxation in a fixed cell (80 atoms, 18 k-points, spin-polarised, cell with vacuum, 6 steps): 5.9 min on 32 vCPUs (AMD EPYC).", "r²SCAN single point, 28 runs (spin-polarised): from 23 s (16 atoms, 99 k-points) to 16 min (80 atoms, 45 k-points, cell with vacuum) on 16 vCPUs (AMD EPYC), summing to 2.1 h.", "r²SCAN single point, 3 runs (spin-polarised, cell with vacuum): from 4.5 min to 22 min (both of those: 80 atoms, 45 k-points) on 32 vCPUs (AMD EPYC), summing to 32 min.", "r²SCAN single point with band energies, 3 runs (spin-polarised): from 14 s (16 atoms, 64 k-points, bands at 1 k-point) to 22 min (96 atoms, 30 k-points, bands at 14 k-points, cell with vacuum) on 16 vCPUs (AMD EPYC), summing to 25 min.", "r²SCAN single point with band energies (16 atoms, 24 k-points, bands at 1 k-point, spin-polarised): 22 s on 4 vCPUs (AMD EPYC).", "HSE06 single point (16 atoms, 24 k-points, spin-polarised): 44 s on 16 vCPUs (AMD EPYC).", "HSE06 single point (32 atoms, 6 k-points, spin-polarised, cell with vacuum): 41 min on 16 vCPUs (AMD EPYC).", "HSE06 single point, 2 runs (48 atoms, 8 k-points, spin-polarised, cell with vacuum): 1.9 to 2.7 h each on 32 vCPUs (AMD EPYC).", "HSE06 single point, unfinished (64 atoms, 4 k-points, spin-polarised, cell with vacuum): 7.5 h on 32 vCPUs (AMD EPYC).", "Together these used 476 vCPU-hours.", "These runs were for 6 cuts of its faces together."]}}